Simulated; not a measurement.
{"formula": "Gd2B4O9", "space_group": "P-1", "property": "refractive index and optical absorption", "method": {"name": "r²SCAN by independent particles, moved to HSE06's gap, without excitons, local fields, phonons or spin–orbit coupling", "program": "dft", "known_error": "We have no test on magnets, and in our tests on 54 other crystals with direct gaps over 1.2 eV, it missed the refractive index measured below the gap by 3% on average."}, "notes": ["In a magnet one shift for all transitions is crude, and those within an ion's own shell, which colour many such crystals, are missing. r²SCAN misplaces the f levels of Gd, so the transitions from or to them are unreliable.", "The onsets share the error of HSE06's gap. In our tests on 19 crystals other than halides to which it gave over 6 eV, HSE06 missed the measured gap, mostly an edge of absorption, by 0.65 eV on average, and was usually too narrow.", "Coordinates of k are in the reciprocal axes of the conventional cell.", "The remaining notes are on the crystal's structure and ground state.", "The measured crystal that matches it was made under high pressure, and may be only metastable at normal pressure.", "The gap in r²SCAN is typically 20 to 30% too narrow, by our tests.", "r²SCAN can choose the wrong magnetic order, or give one to a crystal that really has none."], "caution": "The crystal's structure or ground state is in some doubt; see the notes after the results.", "values": {"refractive_index_at_long_wavelengths": 1.77, "electronic_permittivity": 3.13, "refractive_index_at_589_nm": 1.78, "refractive_index_at_589_nm_by_polarisation": {"at 49° from b": 1.76, "at 21° from a": 1.79, "at 24° from c": 1.79}, "birefringence_at_long_wavelengths": 0.03, "birefringence_at_589_nm": 0.03, "abbe_number": 89, "onset_of_direct_absorption_at_1_per_μm_eV": 7.33, "onset_above_band_gap_eV": 0.12, "onset_of_direct_absorption_at_10_per_μm_eV": 7.89, "direct_absorption_at_589_nm_per_μm": 0, "efficiency_of_an_ideal_solar_cell_0.5_μm_thick_by_direct_absorption_percent": 0.0}, "structure": {"cell": {"a": 6.2, "b": 6.482, "c": 7.522, "alpha": 102.28, "beta": 97.06, "gamma": 102.55}, "sites": [["Gd", "2i", 0.0475, 0.0917, 0.2847], ["Gd", "2i", 0.3868, 0.6774, 0.3586], ["B", "2i", 0.1264, 0.3566, 0.6527], ["B", "2i", 0.1617, 0.6786, 0.9256], ["B", "2i", 0.2296, 0.3345, 0.981], ["B", "2i", 0.4949, 0.1487, 0.188], ["O", "2i", 0.0051, 0.7855, 0.0177], ["O", "2i", 0.0412, 0.5359, 0.7485], ["O", "2i", 0.0768, 0.8159, 0.4425], ["O", "2i", 0.2615, 0.2642, 0.7908], ["O", "2i", 0.2728, 0.5691, 0.0388], ["O", "2i", 0.2787, 0.4062, 0.5255], ["O", "2i", 0.3135, 0.864, 0.8805], ["O", "2i", 0.3604, 0.2818, 0.1401], ["O", "2i", 0.4337, 0.0482, 0.3226]], "relaxed_in": "r²SCAN", "starting_structure": "a measured one from the Crystallography Open Database"}, "ground_state": {"method": "r²SCAN", "program": "dft", "energy_above_hull_meV_per_atom": 0, "magnetic_order": "antiferromagnetic", "kind_of_order_is_decided_in_this_method": false}, "notes_on_the_results": {"notes": ["Every transition is moved up by 2.65 eV, which makes the least direct gap 7.27 eV, as in HSE06. The band gap in HSE06 is 7.21 eV, and without phonons nothing is absorbed between the two.", "The transition across r²SCAN's least direct gap, at the zone-boundary point k = (0, 0.5, −0.5), is forbidden or nearly so: its Kane energy 2|p|²/m is under 0.01 eV. No transition at that point up to 3.0 eV higher has a mean Kane energy of 1 eV.", "The polarisations' onsets lie close together: their spread, from where one reaches 1 per μm to where all do, is 0.03 eV.", "Up to 14 eV, the mean ε₂, smoothed, has peaks of 0.58 at 8.1 eV and 4.7 at 12.1 eV.", "The remaining notes are on the crystal's structure and ground state.", "The magnetic order is undecided, since the lowest states are too close to rank with confidence.", "The gap depends on the order: in r²SCAN and on the same k-points, another state, with a net moment of 7.0 μB per formula unit, has a gap that is 0.05 eV narrower."]}, "run_times": {"this_property": ["HSE06 single point with band energies (30 atoms, 18 k-points, bands at 9 k-points, spin-polarised): 1.8 min on 16 vCPUs (AMD EPYC).", "r²SCAN single point with independent-particle optics, 2 runs (30 atoms, 144 k-points, spin-polarised): 2.8 min (1 k-point for the optics, 97 empty bands) and 18 min (119 empty bands) on 16 vCPUs (AMD EPYC).", "Together these used 6.0 vCPU-hours."]}}